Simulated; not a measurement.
{"material": "Cu(001) on VN(001) (rock salt structure)", "family": "metal films on conducting carbides and nitrides", "design": {"metal": "Cu(001)", "substrate": "VN(001)"}, "interface": "Cu(001) on VN(001) (rock salt structure)", "metal_structure": "fcc", "model": "A clean film on a clean face, at 0 K. It is strained to a common cell with at least six of its atoms to a layer, and never to a smaller one or a multiple of that, even where the two lattices match, so it usually meets the face at many different sites. The work of adhesion is the work to part them, or twice the metal's surface energy if that is less. The contact angle follows from it by the Young–Dupré equation.", "method": "r²SCAN+rVV10 with PAW at 450 eV, in the DFT code. The learned potential PET-MAD searched for the face's reconstruction and the film's placing, and DFT relaxed the lowest that it found, with the ceramic's lower half held and the film's outer layers rigid. There is no dipole correction. Each material's crystal and surface energy, and an insulator's band edges, were calculated once beforehand, and aren't among this design's timed runs.", "check_against_measurements": {"summary": "The work of adhesion was compared with published wetting, mostly read at second hand (Samsonov 1980, Xiao 1996, Nicholas 1998, Frage 2002, and others). Nearly all is of liquid drops, whose works were divided by 0.78, the median ratio of the liquids' measured tensions to the calculated surface energies. Only six pairs on these crystals were scored, too few for a verdict. Changes between Ag, Cu, Co and Ni on TiN were 0.89 J/m² off, against 1.68 for predicting none. The one change of substrate was 2.7 J/m² off, against a single doubtful angle for Co on ZrN, so the least change is supported only for a change of metal. On TiN and TiC, Ag, Cu, Co and Sn came out 0.5 to 1.2 J/m² too high. Pairs that reacted in the laboratory or were disputed were left out, though some are allowed here, such as Co on TiC. The angle was not scored, and the height is unchecked. Those six are all on the rock salt structure. Two that were found later, Cu on Mo₂C and Ag on Ti₂SnC, were missed by 0.1 and 0.2 J/m². The second was calculated to wet fully, so its value is just twice silver's surface energy. The other structures are unchecked, as are films of Sb, Bi and compounds.", "properties": {"work of adhesion": {"bar": "missed, with an error in a change of 1.30 J/m² where at most 0.45 was allowed, on 4 independent changes where 8 were needed", "least_change_taken_as_resolved": "1.5 J/m²"}}}, "work_of_adhesion_J_per_m2": 1.82, "work_to_part_J_per_m2": 1.82, "work_to_part_before_sides_relax_J_per_m2": 2.01, "work_to_part_by_PET_MAD_J_per_m2": 1.32, "given_back_as_sides_relax_J_per_m2": {"film": 0.08, "ceramic": 0.12}, "contact_angle_degrees": 96, "metal_surface_energy_J_per_m2": 2.02, "ceramic_surface_energy_mean_of_both_faces_J_per_m2": 1.33, "first_layer_above_highest_ceramic_atom_angstrom": 2.11, "first_layer_to_nearest_ceramic_atom": {"Cu–V": {"least_angstrom": 2.57, "mean_angstrom": 2.69, "film_atoms": 13, "film_atoms_near_the_least": 13, "near_means_within_angstrom": 0.35}, "Cu–N": {"least_angstrom": 2.06, "mean_angstrom": 2.46, "film_atoms": 13, "film_atoms_near_the_least": 5, "near_means_within_angstrom": 0.35}}, "in_the_top_angstrom_of_a_cell_of_the_bare_face": "1 N and 1 V", "area_angstrom2": 83.8, "film_principal_strains": [0.0081, 0.0081], "angle_as_laid_between_film_shortest_in_plane_bond_and_face_shortest_repeat_degrees": 37.9, "k_mesh": [3, 3, 1], "structure_relaxed_by_PET_MAD": {"cell_angstrom": [[2.894, 8.682, 0.0], [-8.682, 2.894, 0.0], [0.0, 0.0, 24.994]], "elements": ["V", "V", "V", "V", "V", "V", "V", "V", "V", "V", "N", "N", "N", "N", "N", "N", "N", "N", "N", "N", "V", "V", "V", "V", "V", "V", "V", "V", "V", "V", "N", "N", "N", "N", "N", "N", "N", "N", "N", "N", "V", "V", "V", "V", "V", "V", "V", "V", "V", "V", "N", "N", "N", "N", "N", "N", "N", "N", "N", "N", "V", "V", "V", "V", "V", "V", "V", "V", "V", "V", "N", "N", "N", "N", "N", "N", "N", "N", "N", "N", "Cu", "Cu", "Cu", "Cu", "Cu", "Cu", "Cu", "Cu", "Cu", "Cu", "Cu", "Cu", "Cu", "Cu", "Cu", "Cu", "Cu", "Cu", "Cu", "Cu", "Cu", "Cu", "Cu", "Cu", "Cu", "Cu", "Cu", "Cu", "Cu", "Cu", "Cu", "Cu", "Cu", "Cu", "Cu", "Cu", "Cu", "Cu", "Cu", "Cu", "Cu", "Cu", "Cu", "Cu", "Cu", "Cu", "Cu", "Cu", "Cu", "Cu", "Cu", "Cu"], "positions_angstrom": [[-4.327, 4.339, 5.735], [-4.327, 7.233, 5.735], [-4.327, 10.127, 5.735], [-1.433, 4.339, 5.735], [-1.433, 7.233, 5.735], [-4.327, 1.445, 5.735], [-7.221, 4.339, 5.735], [-7.221, 7.233, 5.735], [1.461, 7.233, 5.735], [-1.433, 1.445, 5.735], [-5.777, 5.787, 5.5], [-5.777, 8.681, 5.5], [-8.671, 2.893, 5.5], [-2.883, 5.787, 5.5], [-2.883, 8.681, 5.5], [-5.777, 2.893, 5.5], [0.011, 2.893, 5.5], [0.011, 5.787, 5.5], [0.011, 8.681, 5.5], [-2.883, 2.893, 5.5], [-5.788, 2.894, 7.63], [-5.788, 5.788, 7.63], [-5.788, 8.682, 7.63], [-2.894, 2.894, 7.63], [-2.894, 5.788, 7.63], [-2.894, 8.682, 7.63], [0.0, 0.0, 7.63], [-0.0, 2.894, 7.63], [-0.0, 5.788, 7.63], [-0.0, 8.682, 7.63], [-4.341, 4.341, 7.63], [-4.341, 7.235, 7.63], [-4.341, 10.129, 7.63], [-1.447, 4.341, 7.63], [-1.447, 7.235, 7.63], [-4.341, 1.447, 7.63], [-7.235, 4.341, 7.63], [1.447, 4.341, 7.63], [1.447, 7.235, 7.63], [-1.447, 1.447, 7.63], [-4.381, 4.291, 9.888], [-4.301, 7.295, 9.872], [-4.38, 10.055, 9.899], [-1.348, 4.393, 9.887], [-1.502, 7.169, 9.868], [-4.302, 1.518, 9.89], [-7.18, 4.39, 9.895], [1.367, 4.322, 9.892], [1.46, 7.314, 9.865], [-1.471, 1.4, 9.877], [-5.77, 5.824, 9.708], [-5.83, 8.662, 9.709], [0.038, 0.02, 9.713], [-2.914, 5.753, 9.706], [-2.862, 8.708, 9.711], [-5.819, 2.868, 9.726], [-0.018, 2.868, 9.699], [0.031, 5.83, 9.696], [-0.039, 8.672, 9.708], [-2.85, 2.928, 9.71], [-5.746, 2.955, 11.74], [-5.746, 5.69, 11.706], [-5.691, 8.635, 11.71], [-2.989, 2.854, 11.708], [-2.958, 5.874, 11.705], [-2.938, 8.644, 11.713], [-8.751, 2.902, 11.713], [-0.022, 2.795, 11.702], [0.013, 5.881, 11.708], [0.09, 8.712, 11.712], [-4.294, 4.337, 11.949], [-4.369, 7.216, 11.922], [-4.348, 10.145, 11.907], [-1.431, 4.353, 11.775], [-1.449, 7.243, 11.839], [-4.361, 1.41, 11.912], [-7.229, 4.336, 11.928], [-7.243, 7.216, 11.791], [1.473, 7.225, 11.856], [-1.471, 1.466, 11.914], [-2.798, 11.668, 14.368], [-4.345, 13.6, 14.011], [2.321, 9.202, 14.267], [0.823, 11.203, 14.199], [-0.847, 13.186, 14.015], [-2.322, 15.286, 14.166], [-3.912, 17.243, 14.192], [2.772, 12.802, 14.128], [1.225, 14.814, 14.142], [-0.32, 16.779, 14.288], [-4.716, 10.107, 13.972], [3.237, 16.345, 14.202], [-1.269, 9.734, 13.976], [-3.003, 9.868, 15.947], [-4.59, 11.883, 15.944], [2.14, 7.423, 15.922], [0.517, 9.442, 15.922], [-0.964, 11.446, 15.922], [-2.567, 13.496, 15.918], [-4.124, 15.428, 15.879], [2.592, 11.024, 15.92], [0.982, 13.012, 15.879], [-0.551, 14.962, 15.915], [-2.132, 17.036, 15.924], [2.993, 14.55, 15.927], [1.467, 16.586, 15.919], [-2.782, 11.669, 17.714], [-4.341, 13.672, 17.714], [2.338, 9.22, 17.714], [0.78, 11.224, 17.714], [-0.779, 13.227, 17.714], [-2.337, 15.231, 17.714], [-3.895, 17.234, 17.714], [2.783, 12.782, 17.714], [1.225, 14.785, 17.714], [-0.334, 16.789, 17.714], [-4.786, 10.11, 17.714], [3.228, 16.344, 17.714], [-1.224, 9.665, 17.714], [-3.005, 9.888, 19.494], [-4.563, 11.891, 19.494], [2.115, 7.439, 19.494], [0.557, 9.443, 19.494], [-1.001, 11.446, 19.494], [-2.56, 13.45, 19.494], [-4.118, 15.453, 19.494], [2.56, 11.001, 19.494], [1.002, 13.004, 19.494], [-0.556, 15.008, 19.494], [-2.114, 17.012, 19.494], [3.006, 14.563, 19.494], [1.447, 16.566, 19.494]]}, "structure_relaxed_by_DFT": {"cell_angstrom": [[2.894, 8.682, 0.0], [-8.682, 2.894, 0.0], [0.0, 0.0, 24.994]], "elements": ["V", "V", "V", "V", "V", "V", "V", "V", "V", "V", "N", "N", "N", "N", "N", "N", "N", "N", "N", "N", "V", "V", "V", "V", "V", "V", "V", "V", "V", "V", "N", "N", "N", "N", "N", "N", "N", "N", "N", "N", "V", "V", "V", "V", "V", "V", "V", "V", "V", "V", "N", "N", "N", "N", "N", "N", "N", "N", "N", "N", "V", "V", "V", "V", "V", "V", "V", "V", "V", "V", "N", "N", "N", "N", "N", "N", "N", "N", "N", "N", "Cu", "Cu", "Cu", "Cu", "Cu", "Cu", "Cu", "Cu", "Cu", "Cu", "Cu", "Cu", "Cu", "Cu", "Cu", "Cu", "Cu", "Cu", "Cu", "Cu", "Cu", "Cu", "Cu", "Cu", "Cu", "Cu", "Cu", "Cu", "Cu", "Cu", "Cu", "Cu", "Cu", "Cu", "Cu", "Cu", "Cu", "Cu", "Cu", "Cu", "Cu", "Cu", "Cu", "Cu", "Cu", "Cu", "Cu", "Cu", "Cu", "Cu", "Cu", "Cu"], "positions_angstrom": [[-4.327, 4.339, 5.735], [-4.327, 7.233, 5.735], [-4.327, 10.127, 5.735], [-1.433, 4.339, 5.735], [-1.433, 7.233, 5.735], [-4.327, 1.445, 5.735], [-7.221, 4.339, 5.735], [-7.221, 7.233, 5.735], [1.461, 7.233, 5.735], [-1.433, 1.445, 5.735], [-5.777, 5.787, 5.5], [-5.777, 8.681, 5.5], [-8.671, 2.893, 5.5], [-2.883, 5.787, 5.5], [-2.883, 8.681, 5.5], [-5.777, 2.893, 5.5], [0.011, 2.893, 5.5], [0.011, 5.787, 5.5], [0.011, 8.681, 5.5], [-2.883, 2.893, 5.5], [-5.788, 2.894, 7.63], [-5.788, 5.788, 7.63], [-5.788, 8.682, 7.63], [-2.894, 2.894, 7.63], [-2.894, 5.788, 7.63], [-2.894, 8.682, 7.63], [0.0, 0.0, 7.63], [0.0, 2.894, 7.63], [0.0, 5.788, 7.63], [0.0, 8.682, 7.63], [-4.341, 4.341, 7.63], [-4.341, 7.235, 7.63], [-4.341, 10.129, 7.63], [-1.447, 4.341, 7.63], [-1.447, 7.235, 7.63], [-4.341, 1.447, 7.63], [-7.235, 4.341, 7.63], [1.447, 4.341, 7.63], [1.447, 7.235, 7.63], [-1.447, 1.447, 7.63], [-4.376, 4.294, 9.821], [-4.309, 7.28, 9.819], [-4.372, 10.046, 9.807], [-1.306, 4.33, 9.784], [-1.532, 7.179, 9.792], [-4.3, 1.511, 9.816], [-7.16, 4.37, 9.821], [1.327, 4.357, 9.787], [1.425, 7.344, 9.782], [-1.444, 1.35, 9.818], [-5.772, 5.831, 9.695], [-5.839, 8.67, 9.7], [0.056, 0.001, 9.698], [-2.912, 5.734, 9.706], [-2.865, 8.706, 9.695], [-5.815, 2.857, 9.702], [0.0, 2.821, 9.698], [0.008, 5.857, 9.692], [-0.064, 8.679, 9.697], [-2.841, 2.907, 9.696], [-5.77, 2.939, 11.673], [-5.759, 5.628, 11.65], [-5.64, 8.609, 11.668], [-3.041, 2.896, 11.658], [-2.961, 5.918, 11.668], [-2.912, 8.626, 11.667], [-8.759, 2.88, 11.665], [-0.038, 2.78, 11.678], [0.005, 5.885, 11.68], [0.11, 8.75, 11.672], [-4.294, 4.347, 11.93], [-4.389, 7.191, 11.921], [-4.346, 10.142, 11.866], [-1.43, 4.357, 11.695], [-1.436, 7.246, 11.804], [-4.366, 1.411, 11.885], [-7.25, 4.323, 11.903], [-7.248, 7.208, 11.702], [1.474, 7.213, 11.8], [-1.482, 1.493, 11.895], [-2.76, 11.693, 14.244], [-4.315, 13.638, 13.932], [2.344, 9.223, 14.154], [0.86, 11.218, 14.053], [-0.787, 13.21, 13.939], [-2.289, 15.32, 14.015], [-3.894, 17.272, 14.06], [2.809, 12.829, 13.998], [1.258, 14.833, 14.018], [-0.297, 16.796, 14.187], [-4.701, 10.137, 13.894], [3.263, 16.361, 14.081], [-1.248, 9.728, 13.905], [-2.976, 9.894, 15.828], [-4.56, 11.903, 15.824], [2.162, 7.445, 15.81], [0.546, 9.461, 15.802], [-0.932, 11.468, 15.796], [-2.542, 13.522, 15.79], [-4.092, 15.456, 15.767], [2.613, 11.049, 15.79], [1.017, 13.027, 15.769], [-0.523, 14.983, 15.793], [-2.114, 17.052, 15.799], [3.02, 14.569, 15.795], [1.493, 16.6, 15.812], [-2.758, 11.688, 17.58], [-4.316, 13.691, 17.58], [2.363, 9.239, 17.58], [0.804, 11.242, 17.58], [-0.754, 13.246, 17.58], [-2.312, 15.249, 17.58], [-3.87, 17.253, 17.58], [2.808, 12.8, 17.58], [1.25, 14.804, 17.58], [-0.309, 16.808, 17.58], [-4.761, 10.129, 17.58], [3.253, 16.362, 17.58], [-1.199, 9.684, 17.58], [-2.98, 9.906, 19.361], [-4.538, 11.91, 19.361], [2.14, 7.458, 19.361], [0.582, 9.461, 19.361], [-0.976, 11.465, 19.361], [-2.535, 13.468, 19.361], [-4.093, 15.472, 19.361], [2.585, 11.02, 19.361], [1.027, 13.023, 19.361], [-0.531, 15.027, 19.361], [-2.09, 17.03, 19.361], [3.03, 14.581, 19.361], [1.472, 16.585, 19.361]]}, "run_times": ["search of a film's placings with PET-MAD (132 atoms): 120 s on 16 vCPUs (Intel Xeon).", "r²SCAN+rVV10 relaxation of a slab, 5 runs (52 to 132 atoms): 31 to 576 s each on 16 vCPUs (AMD EPYC, Intel Xeon)."]}